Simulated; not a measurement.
{"formula": "Mn5Pd6Sb", "space_group": "P2/m", "property": "magnetic ground state among collinear orders", "method": {"name": "r²SCAN", "program": "dft", "known_error": "On metals of V to Ni other than oxides and halides in our tests, it told rightly whether a magnet has a net moment or is an antiferromagnet in 82 of 96, made strong magnets' net moments 14% too large on average, and gave moments to 13 of 22 that have no magnetic order. Its competing phases and elements may have used any of our builds. Put on one zero, their energies agreed within 0.13 meV per atom in nine of ten, but about one magnetic run in fifty ended in another state."}, "notes": ["The moments are spins alone, and a site's is that within a sphere whose radius is about 0.4 of its atom's shortest bond.", "A label such as Mn1 counts that element's sites, in the structure's order.", "The values with spin–orbit coupling rest on a further run, with no atom moved and the spins started along c. All the others leave it out.", "Plain r²SCAN's moments in the antiferromagnetic metals that we tested were about right where the measured ones are large, but 1 to 2 μB too high where those are about 2 μB or less. Plain r²SCAN also gives moments, small or large, to many metals that have no magnetic order.", "r²SCAN's large moments on Mn made several metals' volumes over 5% too large in our tests."], "caution": "Some of these results are doubtful; see the notes after them.", "values": {"magnetic_order": "antiferromagnetic", "kind_of_order_is_decided_in_this_method": true, "net_moment_μB_per_formula_unit": 0.0, "site_moments_μB": {"Mn1": [4.12, -4.12], "Mn2": [4.16, -4.16], "Mn3": [4.15, -4.15], "Sb": [0.07, -0.07]}, "with_spin_orbit": {"sizes_of_spin_moments_μB": {"Mn": 4.14}}, "without_it_on_the_same_k_points": {"sizes_of_spin_moments_μB": {"Mn": 4.15}}, "list_of_orders": [{"order": "the ground state's order (spins opposed in all of the Mn3–Mn3 pairs at 2.81 Å, all of the Mn2–Mn3 pairs at 2.90 Å, all of the Mn1–Mn2 pairs at 2.93 Å and all of the Mn3–Mn3 pairs at 3.62 Å)", "energy_meV_per_magnetic_atom": -107}, {"order": "spins opposed in all of the Mn3–Mn3 pairs at 2.81 Å, all of the Mn2–Mn3 pairs at 2.90 Å, half of the Mn1–Mn2 pairs at 2.93 Å and all of the Mn3–Mn3 pairs at 3.62 Å", "energy_meV_per_magnetic_atom": -83}, {"order": "spins opposed in all of the Mn3–Mn3 pairs at 2.81 Å, all of the Mn2–Mn3 pairs at 2.90 Å, all of the Mn1–Mn2 pairs at 2.93 Å and none of the Mn3–Mn3 pairs at 3.62 Å", "energy_meV_per_magnetic_atom": -72}, {"order": "parallel spins", "energy_meV_per_magnetic_atom": 0}]}, "structure": {"cell": {"a": 4.66, "b": 5.809, "c": 6.87, "beta": 96.35}, "sites": [["Mn", "1a", 0, 0, 0], ["Mn", "2m", 0.3341, 0, 0.6624], ["Mn", "2n", 0.336, 0.5, 0.6595], ["Pd", "2j", 0.5, 0.2436, 0], ["Pd", "4o", 0.1684, 0.2473, 0.3368], ["Sb", "1b", 0, 0.5, 0]], "relaxed_in": "r²SCAN", "starting_structure": "a calculated one from the Alexandria database"}, "ground_state": {"method": "r²SCAN", "program": "dft", "energy_above_hull_meV_per_atom": 43}, "notes_on_the_results": {"notes": ["By their coarse meshes of k-points, the list's energies can be several meV off.", "Spins are opposed in all of the Mn3–Mn3 pairs at 2.81 Å and in all of the Mn2–Mn2 pairs at 2.85 Å.", "This is the lowest state found from 47 collinear starts. The list's distances and energies, per Mn, are from rougher runs with fewer k-points, on one structure close to the final one. With the two compared states relaxed and with the full k-points, this state lies 83 meV per Mn below parallel spins. The list leaves out further states, from −67 up."]}}